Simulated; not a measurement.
{"formula": "SrHfGe2O7", "space_group": "C2", "property": "surface energy and band edges", "of": {"face": "(1 1 0)", "terminations": ["half a plane of O, with O at 0.39 Å and Ge at 1.15 Å beneath it as cut", "half a plane of O, with O at 0.82 Å and Ge at 1.24 Å beneath it as cut"]}, "method": {"name": "r²SCAN on a slab", "program": "dft"}, "notes": ["The cut leaves half of one plane on each side, and a face that ends in a whole plane can have very different values.", "The cut breaks 5.5 Ge–O (1.75 to 1.79 Å), 5.5 Sr–O (2.40 to 2.82 Å) and 1.8 Hf–O (2.07 Å) bonds per nm², for the two new faces together.", "The slab's two sides differ, so its energy and stress are their means, and any pair of numbers is in the order of the terminations.", "The slab is bare and stoichiometric. A learned potential (PET-OMat) chose its cut.", "The values leave out spin–orbit coupling.", "The remaining notes are on the crystal's structure and ground state.", "The gap in r²SCAN is typically 20 to 30% too narrow, by our tests."], "caution": "Some of these results are doubtful; see the notes after them.", "values": {"mean_surface_energy_J_per_m2": null, "ionisation_energy_eV": null, "electron_affinity_eV": null}, "structure": {"cell": {"a": 7.2, "b": 8.835, "c": 4.846, "beta": 100.15}, "sites": [["Sr", "2a", 0, 0, 0], ["Hf", "2a", 0, 0.5949, 0], ["Ge", "4c", 0.2165, 0.2713, 0.4275], ["O", "2b", 0, 0.1935, 0.5], ["O", "4c", 0.1224, 0.7771, 0.2628], ["O", "4c", 0.1758, 0.439, 0.235], ["O", "4c", 0.2169, 0.6284, 0.7846]], "relaxed_in": "r²SCAN", "starting_structure": "a calculated one from the Open Quantum Materials Database", "slab": {"atoms": 66, "thickness_A": 16.6, "surface_cell": {"a": 5.7, "b": 9.69, "gamma": 96.4}}}, "ground_state": {"method": "r²SCAN", "program": "dft", "energy_above_hull_meV_per_atom": 10, "magnetic_order": "none"}, "notes_on_the_results": {"notes": ["As cut, the slab has an electric field inside, from a polar cut or from charge that passes between its sides, and it wasn't relaxed. Another termination of this face needn't have one. Such a field tilts a slab's levels, and makes its energy depend on its thickness. So its figures are unreliable, and none is given as a value."], "on_the_method": {"known_error": "None applies, since it gives no value."}}, "run_times": {"this_property": ["The learned potential PET-OMat, first guess at the structure, which DFT may not use (11 atoms): 12 s on 4 vCPUs (AMD EPYC).", "The learned potential PET-OMat, screening and relaxations of candidate slabs, 5 runs (at most 128 atoms): from 2.1 min (1 face) to 17 min (12 faces) on 16 vCPUs (AMD EPYC), summing to 28 min.", "r²SCAN single point, 25 runs: from 14 s (33 atoms, 9 k-points, cell with vacuum) to 3.9 min (66 atoms, 70 k-points, cell with vacuum) on 16 vCPUs (AMD EPYC), summing to 31 min.", "r²SCAN single point, 7 runs: from 12 s (11 atoms, 90 k-points) to 33 s (22 atoms, 60 k-points) on 4 vCPUs (AMD EPYC), summing to 2.6 min.", "r²SCAN relaxation in a fixed cell, 7 runs (cell with vacuum): from 27 s (33 atoms, 9 k-points, 6 steps) to 66 s (55 atoms, 9 k-points, 8 steps) on 16 vCPUs (AMD EPYC), summing to 5.0 min.", "r²SCAN single point with band energies, 3 runs (55 atoms, cell with vacuum): from 65 s to 96 s (both of those: 20 k-points, bands at 29 k-points) on 16 vCPUs (AMD EPYC), summing to 3.8 min.", "r²SCAN single point with band energies, 2 runs (11 atoms, bands at 1 k-point): 10 s (36 k-points) and 12 s (54 k-points) on 4 vCPUs (AMD EPYC).", "HSE06 single point with band energies (11 atoms, 36 k-points, bands at 2 k-points): 12 s on 16 vCPUs (AMD EPYC).", "HSE06 single point, 3 runs (33 atoms, cell with vacuum): from 61 s (6 k-points) to 73 s (9 k-points) on 16 vCPUs (AMD EPYC), summing to 3.4 min.", "Together these used 19 vCPU-hours.", "These runs were for 8 cuts of its faces together."]}}